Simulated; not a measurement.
{"formula": "ZnAl2Se2S2", "space_group": "Pm", "property": "band gap", "method": {"name": "HSE06, without phonons or spin–orbit coupling, but for the values that name the coupling", "program": "dft", "known_error": "In our tests on 150 semiconductors to which it gave 1 to 4 eV, HSE06 missed the measured gap by 0.3 eV on average, and was up to about 1 eV too narrow in ionic ones."}, "notes": ["Coordinates of k are in the reciprocal axes of the conventional cell."], "caution": "The crystal's structure or ground state is in some doubt; see the notes after the results.", "structure": {"cell": {"a": 6.276, "b": 3.763, "c": 6.833, "beta": 90.42}, "sites": [["Zn", "1a", 0, 0, 0], ["Al", "1b", 0.0112, 0.5, 0.482], ["Al", "1b", 0.4484, 0.5, 0.8019], ["Se", "1a", 0.8435, 0, 0.323], ["Se", "1b", 0.8463, 0.5, 0.8101], ["S", "1a", 0.3686, 0, 0.982], ["S", "1b", 0.3583, 0.5, 0.4942]], "relaxed_in": "r²SCAN", "starting_structure": "a calculated one from the Materials Project"}, "values": {"band_gap_eV": 3.0, "gap_type": "direct", "valence_top_at": "Γ", "conduction_bottom_at": "Γ", "least_direct_gap_eV": 3.0, "band_gap_with_spin_orbit_eV": 3.01}, "ground_state": {"method": "r²SCAN", "program": "dft", "energy_above_hull_meV_per_atom": 60, "band_gap_eV": 2.48, "magnetic_order": "none"}, "notes_on_the_results": {"notes": ["The valence bands are as high at a point near k = (0.01, 0, 0.3), to within 0.01 eV.", "The gap with spin–orbit coupling is HSE06's, plus the 0.01 eV that the coupling adds to the gap in r²SCAN on this structure.", "The remaining notes are on the crystal's structure and ground state.", "Another structure of this formula, one from the Materials Project in space group C2, lies 51 meV per atom below the crystal."]}, "run_times": {"this_property": ["HSE06 single point with band energies (7 atoms, 72 k-points, bands at 5 k-points): 15 s on 16 vCPUs (AMD EPYC).", "r²SCAN+SOC single point with band energies (7 atoms, 60 k-points, with a search for the band edges over many further k-points): 21 s on 16 vCPUs (AMD EPYC).", "Together these used 9.6 vCPU-minutes.", "Of these, the runs added for a study of the band edges with spin–orbit coupling (methods run: r²SCAN+SOC) used 5.6 vCPU-minutes.", "A calculation may also rest on runs that weren't added for it."]}}